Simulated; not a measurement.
{"property": "capture of carriers at a defect's level", "host": "α-Al₂O₃", "formula": "Al2O3", "space_group": "R-3c", "defect": "C on a site of Al", "symbol": "C_Al", "level": "(0/-1)", "series": ["Capture at the levels of C_Al in α-Al₂O₃", "Capture at the (0/-1) level of C_Al in α-Al₂O₃, alone and with a neighbouring defect", "Capture at the (0/-1) level of defects on a site of Al in α-Al₂O₃", "Capture at the (0/-1) level of C on a cation's site, in several hosts"], "method": "Every value is calculated by DFT, and not measured, in our plane-wave PAW DFT code. Each is under its method's name: the screened hybrid HSE06; DD-r²SCAN, which is r²SCAN with a share of 1/ε∞ = 0.322 of unscreened exact exchange; the middle-range hybrid HISS; or plain r²SCAN, whose gap is too narrow. The cell has 190 sites, on r²SCAN's lattice, with one mean-value k-point and smooth cutoffs centred on 510 eV (HSE06 and HISS) and 540 eV (DD-r²SCAN and r²SCAN). Each charge's start came from a search of many sites, shapes and spins in r²SCAN and HSE06, on an earlier build. HSE06 relaxed those starts. To find two states that a downhill path joins, one charge's structure is then given the other charge and relaxed. Each method relaxed both states at those spins, and followed each along the line through the minima, with closed shells kept unpolarised. Lower electronic states were searched for at both minima's structures, and not at the other points. The points take a looser SCF tolerance than the default, which moved a test's energy by under 0.2 meV. Where the carrier leaves its orbital on the defect, the difference of the two curves is extended as a straight line. Levels have Kumagai and Oba's correction (Phys. Rev. B 89, 195205), and count from that method's own band edges. The ions beyond the cell are added, as a second vibration that a point charge displaces, to the relaxation energies, Huang–Rhys factors, light, barriers and cross-sections. Cross-sections follow Alkauskas, Yan and Van de Walle (Phys. Rev. B 90, 075202), on each method's anharmonic curves. All take HSE06's electron–phonon coupling with the bands within 26 meV of the edge, uncorrected for the cell's charge, and a point charge's Sommerfeld factor at HSE06's harmonic mean mass. That analysis is by our own code. There is no spin–orbit coupling, dispersion term, vibrational entropy or narrowing of the gap by vibrations.", "lab_check": {"result": "This kind missed most of the marks that were set before it was compared with measurements. Only its levels passed. The figures are HSE06's, mostly for Si, Ge and GaN, and no gate oxide or silicon nitride was checked.", "levels": "Passed in HSE06 and DD-r²SCAN, and missed in the other two. 55 of 57 were found, and missed by 0.13 eV on average (10% of the gap), and by up to 0.67. DD-r²SCAN's missed by 0.13, HISS's by 0.18 and r²SCAN's by 0.28. Differences within a host missed by 0.14 eV, which is 90% of their mean size, though those over 0.2 eV had the right sign in 93% of pairs. The only three in oxides (Ga₂O₃ and ZnO) were all about 0.4 eV too shallow (34 to 71% of their depth). HSE06's gaps of GaN and AlN are 8% too narrow, and the other hybrids' 5 to 16% too wide. Oxides' gaps may be further off.", "relaxation_energies": "Missed. 20 were too large by 0.17 eV on average (53% of the measured mean), as an offset and not a factor, and the other hybrids' were larger still. In GaN about 0.07 eV of that comes from how the measured ones are defined. Changes within a host were good to 28%, and those over 0.1 eV had the right sign in 96% of pairs. Ten phonon energies were 37% too low, largely as they leave out the ions beyond the cell.", "light": "Missed. All 16 energies were too low, by 0.45 eV on average (17%; DD-r²SCAN's missed by 12% and HISS's by 11%) and by up to 1.3 in ZnO, though changes over 0.2 eV within a host all had the right sign. Ten widths in GaN were within 11% on average, but their order was unreliable.", "cross_sections": "Missed badly. 30 of 44 got a value. The 16 that release under three times their relaxation energy were off by a median factor of 10, and by up to 10⁵. The other 14 were off by a median factor of about 6,000, and by up to 10¹⁰ or more, nearly all too low, as were all 7 at attractive centres.", "barriers": "Missed. The cross-sections' own had a value for only 11, which missed by 0.02 eV on average, or as much as their size. Of the 16 classical barriers on the curves, 8 were under 0.1 eV, and the rest were 0.12 to 2.3 eV. So a high barrier or a small cross-section here doesn't show that the real capture is slow."}, "known_error": "A random sample, of 69 levels of 25 defects, was repeated in HSE06 in a cell about twice as large, at one k-point. In gaps over 2 eV the levels moved by 0.3% of the gap on average, the relaxation energies by 1.5% of their mean and the barriers by 5% of theirs. In narrower gaps those were 1.3%, 7% and 27%, the last mostly in a few cases. Cross-sections typically moved under twofold, but at worst by over 10⁵ (in Ge). By the later, fuller set of those repeats, about one in nine distances between the minima, and one in seven Huang–Rhys factors, moved by 10% or more. Searching 26 crossings in all coordinates changed their barriers by about 20% of their mean, and lowered 5 by over 0.1 eV. In a small cell, VASP's HSE06 repeated 172 sums of the two relaxation energies to 0.3% of their mean in the wider gaps, and to 0.5% in the narrower. In one more it ended in another electronic state, and was 55% higher. A barrier that rests on an extended curve is rough. Searching 61 defects again, with three times the random moves, found a lower state at 7 of their 183 stable charges (4%).", "definitions": "Q is the mass-weighted distance along the straight line from the higher charge's minimum (x = 0) to the lower's (x = 1). A charge's relaxation energy is its energy at the other's structure above its own minimum. Its phonon energy is from the cell's curvature along Q about that minimum, and its Huang–Rhys factor counts the phonons in its relaxation. A barrier on the curves is the least classical energy at which the two states meet, with the carrier at its band's edge. Tunnelling or a crossing off the line can make a real activation energy far lower, and a repulsive centre's field adds to it. Marcus's is (released − λ)²/4λ, for the mean relaxation energy λ, where the two are within twofold. A capture is inverted if it releases more than the final charge's relaxation energy. Light's energies are vertical ones, between the level and that band's edge. They're given where they lie in the gap and both charges keep the carrier on the defect, and don't show that it glows. A width is at half height, for a Gaussian. It takes one vibration along the line for all those in the cell, and so is narrower than they would give wherever soft and stiff ones both take part. A cross-section is for direct capture by many phonons alone, into one final structure, and is the coefficient over √(3kT/m), with the density-of-states mass. It leaves out capture through excited or hydrogen-like states, other vibrations, Auger capture and light, so a real one can be far larger. The carrier is taken to be in its band, though many oxides trap holes by themselves. A host's atom between the sites, with an empty site beside it, has sometimes just swung aside by about 1 Å, with its bonds whole. A small v is a vacancy.", "notes_with_values_in_HSE06_unless_they_name_another_method": ["Some of these results are doubtful; see the notes after them."], "band_gap_eV": {"HSE06": 8.11, "DD-r²SCAN": 10.15, "HISS": 9.45, "r²SCAN": 7.15}, "level_above_valence_band_eV": {"HSE06": 5.01, "DD-r²SCAN": 6.25, "HISS": 5.78, "r²SCAN": 4.24}, "distance_between_the_minima_u½Å": {"HSE06": 2.53, "DD-r²SCAN": 2.59, "HISS": 2.63, "r²SCAN": 2.53}, "longest_move_of_an_atom_Å": {"HSE06": 0.34, "DD-r²SCAN": 0.35, "HISS": 0.36, "r²SCAN": 0.33}, "part_of_each_relaxation_energy_from_ions_beyond_the_cell_eV": 0.39, "states": [{"charge": 0, "net_spin_μB": 1, "structure_in_HSE06": "One C lies between the sites, with 3 O at 1.39 Å. A 6-fold site of Al is empty, 1.12 Å from the C.", "relaxation_energy_eV": {"HSE06": 2.72, "DD-r²SCAN": 2.96, "HISS": 2.96, "r²SCAN": 2.68}, "phonon_energy_meV": {"HSE06": 52, "DD-r²SCAN": 54, "HISS": 53, "r²SCAN": 53}, "Huang_Rhys_factor": {"HSE06": 48.0, "DD-r²SCAN": 51.0, "HISS": 52.0, "r²SCAN": 47.0}}, {"charge": -1, "net_spin_μB": 0, "structure_in_HSE06": "One C lies between the sites, with 3 O at 1.48 Å and 1 Al at 2.09 Å. A 6-fold site of Al is empty, 1.44 Å from the C.", "relaxation_energy_eV": {"HSE06": 2.65, "DD-r²SCAN": 2.81, "HISS": 2.79, "r²SCAN": 2.65}, "phonon_energy_meV": {"HSE06": 70, "DD-r²SCAN": 71, "HISS": 71, "r²SCAN": 70}, "Huang_Rhys_factor": {"HSE06": 36.0, "DD-r²SCAN": 38.0, "HISS": 37.0, "r²SCAN": 36.0}}], "electron_capture": {"reaction": "C_Al(0) + e⁻ → C_Al(-1)", "centre": "neutral", "energy_released_eV": {"HSE06": 3.1, "DD-r²SCAN": 3.89, "HISS": 3.66, "r²SCAN": 2.91}, "barrier_on_the_curves_eV": {"HSE06": 0.03, "r²SCAN": 0.01}, "Marcus's_barrier_eV": {"HSE06": 0.02, "DD-r²SCAN": 0.09, "HISS": 0.05, "r²SCAN": 0.01}, "emitted_light_eV": {"HSE06": 0.45, "DD-r²SCAN": 1.08, "HISS": 0.87, "r²SCAN": 0.27}, "its_width_at_0_K_eV": {"DD-r²SCAN": 0.82}, "absorbed_light_that_frees_the_carrier_eV": {"HSE06": 5.82, "DD-r²SCAN": 6.86, "HISS": 6.62, "r²SCAN": 5.59}, "doubts_on_the_cross_section": "With the coupling at C_Al(0) instead, HSE06 gives 4.7e-16 cm².", "direct_multiphonon_cross_section_at_300_K_cm²": {"HSE06": 2e-14, "DD-r²SCAN": 9.1e-16, "HISS": 3.2e-15, "r²SCAN": 3e-14}, "its_range_among_the_hybrids_in_decades": 1.3, "in_HSE06": {"coupling_eV_per_u½Å": 0.08, "coupling_taken_at": "C_Al(-1)", "Sommerfeld_factor_at_300_K": 1.0, "coefficient_at_300_K_cm³_per_s": 3.7e-07, "cross_section_cm²": {"150 K": 2.6e-14, "450 K": 1.7e-14}, "its_activation_energy_near_300_K_eV": -0.01}}, "hole_capture": {"reaction": "C_Al(-1) + h⁺ → C_Al(0)", "centre": "attractive", "energy_released_eV": {"HSE06": 5.01, "DD-r²SCAN": 6.25, "HISS": 5.78, "r²SCAN": 4.24}, "barrier_rests_on_an_extended_curve_in": "r²SCAN", "Marcus's_barrier_eV": {"HSE06": 0.51, "DD-r²SCAN": 0.98, "HISS": 0.73, "r²SCAN": 0.23}, "emitted_light_eV": {"HSE06": 2.3, "DD-r²SCAN": 3.29, "HISS": 2.82, "r²SCAN": 1.56}, "its_width_at_0_K_eV": {"HSE06": 0.92, "DD-r²SCAN": 0.98, "HISS": 0.98, "r²SCAN": 0.88}, "absorbed_light_that_frees_the_carrier_eV": {"HSE06": 7.66, "DD-r²SCAN": 9.07, "HISS": 8.57, "r²SCAN": 6.88}, "doubts_on_the_cross_section": "An attractive centre often captures much faster through its hydrogen-like states.", "direct_multiphonon_cross_section_at_300_K_cm²": {"HSE06": 1.6e-20, "DD-r²SCAN": 1.1e-24, "HISS": 2.9e-22, "r²SCAN": 4.8e-18}, "its_range_among_the_hybrids_in_decades": 4.2, "in_HSE06": {"coupling_eV_per_u½Å": 0.0058, "coupling_taken_at": "C_Al(0)", "Sommerfeld_factor_at_300_K": 15.0, "coefficient_at_300_K_cm³_per_s": 1.3e-13, "cross_section_cm²": {"150 K": 1.7e-20, "450 K": 3e-20}, "its_activation_energy_near_300_K_eV": 0.02}}, "agreement_between_methods": {"the_level_lies": {"in the gap's upper half": "HSE06, DD-r²SCAN, HISS and r²SCAN"}, "the_lower_barrier_on_the_curves_is": {"the electron's": "HSE06, DD-r²SCAN, HISS and r²SCAN"}, "the_electron's_capture_is": {"inverted": "HSE06, DD-r²SCAN, HISS and r²SCAN"}, "the_hole's_capture_is": {"inverted": "HSE06, DD-r²SCAN, HISS and r²SCAN"}, "range_of_λ_among_the_hybrids_as_percent_of_its_mean": 7}, "atoms_in_HSE06": {"orbital_that_takes_the_carrier": "By Löwdin's projections at x = 0.5 and one k-point, which can make like atoms differ, it has 57% on C1 (mostly p), 6% on O2 (mostly p), 6% on O3 (mostly p), 6% on O1 (mostly p) and 5% on Al1 (mostly p), and 0% on the half of the atoms that is furthest from the defect.", "bonds_and_near_distances_that_change_most_Å_from_0_to_-1": ["Al1–C1 2.751 → 2.092", "O9–Al1 1.958 → 2.194", "O10–Al1 1.958 → 2.194", "Al1–O8 1.958 → 2.194", "O3–C1 1.385 → 1.480", "O1–C1 1.385 → 1.480"], "columns": "atom | place at x = 0, in Å from the defect's middle | move to x = 1, in Å | moments at x = 0 and 1, in μB | Bader charges likewise", "nearest_atoms": ["C1 | 0.00 0.00 0.56 | 0.00 0.00 0.32 | 0.53 0.00 | 1.63 0.84", "O1 | 0.64 1.21 0.34 | 0.00 0.04 0.07 | 0.09 0.00 | -1.43 -1.43", "O2 | 0.73 -1.16 0.34 | 0.04 -0.02 0.07 | 0.09 0.00 | -1.43 -1.43", "O3 | -1.37 -0.05 0.34 | -0.03 -0.02 0.07 | 0.09 0.00 | -1.43 -1.43", "O4 | -0.77 1.34 -2.01 | -0.01 -0.01 0.00 | 0.00 0.00 | -1.70 -1.71", "O5 | -0.77 -1.34 -2.01 | 0.01 0.00 0.00 | 0.00 0.00 | -1.70 -1.71", "O6 | 1.55 0.00 -2.01 | 0.00 0.01 0.00 | 0.00 0.00 | -1.70 -1.71", "O7 | -0.76 -1.51 2.50 | -0.06 -0.11 0.04 | 0.02 0.00 | -1.72 -1.73", "Al1 | 0.00 0.00 3.31 | 0.00 0.00 -0.34 | 0.03 0.00 | 2.59 2.57", "O8 | -1.46 0.00 4.62 | -0.02 -0.01 -0.02 | 0.00 0.00 | -1.72 -1.72", "O9 | 0.73 1.26 4.62 | 0.00 0.02 -0.02 | 0.00 0.00 | -1.72 -1.72", "O10 | 0.73 -1.26 4.62 | 0.02 -0.01 -0.02 | 0.00 0.00 | -1.72 -1.72"]}, "curves_in_HSE06": {"columns": "x | Q in u½Å | the cell's energy in eV above its own minimum, of C_Al(0) | of C_Al(-1). Brackets mark a point that the curve leaves out, as one charge's electrons are changing their state there or before it, and a dash one that wasn't obtained.", "points": ["-1.18 | -2.99 | 2.619 | –", "-0.85 | -2.16 | 1.391 | (5.302)", "-0.54 | -1.38 | 0.585 | 4.182", "-0.25 | -0.64 | 0.131 | 3.139", "0.00 | 0.00 | 0.000 | 2.254", "0.25 | 0.63 | 0.136 | 1.429", "0.50 | 1.27 | 0.555 | 0.716", "0.75 | 1.90 | 1.275 | 0.203", "1.00 | 2.53 | 2.323 | 0.000", "1.21 | 3.08 | 3.521 | 0.194", "1.37 | 3.47 | 4.575 | 0.635", "1.53 | 3.87 | (5.805) | 1.444", "1.68 | 4.25 | – | 2.656"]}, "host_crystal": {"primitive_cell_Å": ["-4.7596 0.0000 0.0000", "2.3798 -4.1219 0.0000", "-2.3798 1.3740 4.3321"], "supercell_matrix": [[-2, -3, -1], [0, 2, -1], [3, 0, -1]], "nearest_image_Å": 12.7, "means_over_directions_in_r²SCAN": {"optical_permittivity": 3.1, "static_permittivity": 10.1, "mean_longitudinal_optical_phonon_meV": 108}, "masses_of_one_band_and_valley_in_HSE06": {"electron": {"density_of_states": 0.38, "harmonic_mean": 0.38}, "hole": {"density_of_states": 2.1, "harmonic_mean": 0.9}}}, "notes_on_the_results": {"notes_with_values_in_HSE06_unless_they_name_another_method": ["In C_Al(0), C has left its site.", "In C_Al(-1), C has left its site."]}, "run_times": ["HSE06 relaxation and search for lower electronic states in our DFT code, 3 runs (190 atoms): 18 to 22 s each on one H100.", "HSE06 in our DFT code: both charges' relaxations, the points of both curves, and the searches for lower electronic states (190 atoms): 142 s on one H100.", "HSE06 relaxation of the perfect supercell, and band edges in the primitive cell, in our DFT code (190 atoms): 22 s on one H200.", "HSE06 electron–phonon couplings with the band edges in our DFT code (190 atoms): 106 s on one H100.", "DD-r²SCAN in our DFT code: both charges' relaxations, the points of both curves, and the searches for lower electronic states (190 atoms): 190 s on one H100.", "DD-r²SCAN relaxation of the perfect supercell, and band edges in the primitive cell, in our DFT code (190 atoms): 14 s on one H200.", "HISS in our DFT code: both charges' relaxations, the points of both curves, and the searches for lower electronic states (190 atoms): 188 s on one H100.", "HISS relaxation of the perfect supercell, and band edges in the primitive cell, in our DFT code (190 atoms): 28 s on one H200.", "r²SCAN in our DFT code: both charges' relaxations, the points of both curves, and the searches for lower electronic states (190 atoms): 559 s on 32 vCPUs (AMD EPYC 9755).", "r²SCAN relaxation of the perfect supercell, and band edges in the primitive cell, in our DFT code (190 atoms): 12 s on 32 vCPUs (AMD EPYC)."]}